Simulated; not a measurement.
{"formula": "RbAgCl2", "space_group": "Cmcm", "property": "spin–orbit splittings at the band edges", "method": {"name": "r²SCAN with spin–orbit coupling", "program": "dft", "known_error": "In our tests on 11 semiconductors with no atom heavier than tellurium, r²SCAN's split-off energies were typically 5% under the measured ones (in Carrier and Wei, arXiv:cond-mat/0403409), while its gaps are usually too narrow, and its spin splittings have had only one test against measurement (Sakano et al., arXiv:1205.3005)."}, "notes": ["The bands, and so the gap, were made self-consistent with spin–orbit coupling, with no atom moved.", "The crystal has an inversion, which with time reversal keeps every level twofold, so no band's spins are split.", "Coordinates of k are in the reciprocal axes of the conventional cell.", "The remaining notes are on the crystal's structure and ground state.", "r²SCAN+rVV10 puts Cu's and Ag's filled d levels too high, so such a compound's gap is typically 1 to 2 eV too narrow, and can close."], "caution": "The crystal's structure or ground state is in some doubt; see the notes after the results.", "structure": {"cell": {"a": 4.369, "b": 14.613, "c": 7.155}, "sites": [["Rb", "4c", 0, 0.3852, 0.25], ["Ag", "4c", 0, 0.1296, 0.25], ["Cl", "4a", 0, 0, 0], ["Cl", "4c", 0, 0.7176, 0.25]], "relaxed_in": "r²SCAN+rVV10", "starting_structure": "a calculated one, made by putting other elements into a structure from the Materials Project or the Crystallography Open Database and relaxing it with the learned potential PET-OMat"}, "values": {"r²SCAN_gap_without_the_coupling_eV": 2.68, "r²SCAN_gap_with_the_coupling_eV": 2.66, "valence_top_at": "zone-boundary point k = (0, 1, 0)", "conduction_bottom_at": "Γ", "valence_spin_splitting_meV": 0, "valence_spin_splitting_coefficient_α_eV_Å": 0, "conduction_spin_splitting_meV": 0, "conduction_spin_splitting_coefficient_α_eV_Å": 0}, "ground_state": {"method": "r²SCAN+rVV10", "program": "dft", "energy_above_hull_meV_per_atom": 22, "magnetic_order": "none"}, "notes_on_the_results": {"notes": ["Without the coupling, the valence edge at the zone-boundary point k = (0, 1, 0) has three levels within 412 meV. With it, the second pair of levels there lies 287 meV lower than the first, and the third 485 meV lower. The closest fit to one threefold level has a split-off energy of 224 meV. That doesn't count as a value, since levels so far apart may be unrelated, and fit by chance.", "Without the coupling, the conduction edge isn't a threefold level that lies clear of the other bands, so it gets no split-off energy.", "The remaining notes are on the crystal's structure and ground state.", "Another structure of this formula, one built by analogy with a form of CsAgCl₂, in space group Cmcm too but with its atoms arranged differently, lies 15 meV per atom below the crystal."]}, "run_times": {"this_property": ["r²SCAN single point, 2 runs (8 atoms): 10 s (48 k-points) and 14 s (160 k-points) on 4 vCPUs (Intel Xeon).", "r²SCAN single point with band energies, 2 runs (8 atoms, 48 k-points): 10 s (bands at 8 k-points) and 18 s (bands at 71 k-points) on 4 vCPUs (Intel Xeon).", "r²SCAN+SOC single point with band energies (8 atoms, 48 k-points, with a search for the band edges over many further k-points): 6 s on 16 vCPUs (AMD EPYC).", "Together these used 5.1 vCPU-minutes."]}}